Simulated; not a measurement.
{"step": "BCl2* → BCl* + Cl*", "face": "Cu(111)", "about": "Part of a network of reactions for the thermal atomic layer deposition of Cu on itself. The slab was cut from the crystal at rev-vdW-DF2's lattice (a = 3.608 Å), and is 6.2 Å thick, with its lowest 50% of atoms held. In rev-vdW-DF2's tests of this slab with Cl, CO and an adatom, a finer k-mesh than the energies' moved an energy of adsorption by up to 0.02 eV (1.4%), a wider cell (where the site was the same) by 0.03 eV (2.2%), and more held layers by 0.04 eV (3.0%), where the percentages are of those energies' mean size.", "method": "Plane-wave PAW DFT in our DFT code. rev-vdW-DF2 made the structures and vibrations, from starts that learned potentials proposed, and r²SCAN+rVV10, optB88-vdW and RPBE are single points on those structures. optB88-vdW is close kin to rev-vdW-DF2, so their agreement shows little, and RPBE has no dispersion, so it binds large fragments too weakly. A star marks what is adsorbed. Each fragment is alone in its cell on a clean face, where a film that grows is crowded and rough. Energies are electronic, with no zero-point energy unless they say so. The slab is Cu64, with its lowest 32 atoms held, in a cell of 0.90 nm² by 22.5 Å, with a dipole correction. Its k-mesh is 2×2 shifted for structures and 4×4 shifted for energies, which are extrapolated from a Gaussian smearing of 0.2 eV. Each energy had a search for lower electronic states. rev-vdW-DF2's also tested for a magnet, and the other methods have spin only where it found one. Wavenumbers are with the slab held still, so by the reduced mass the stretch of a bond to one of its atoms is too low, by up to about half where that atom is much the lighter. Reactants and products are each at their lowest found, and apart, from runs that aren't among those timed here. Atoms count as bonded within 1.22 times the sum of their covalent radii plus 0.1 Å, and hollows of different stacking aren't told apart.", "search": "The learned potential PET-MAD began 18 scans and 40 guesses with the bonds half made, and refined the lowest, which it also tried at 24 other places. Another learned potential climbed from 32 copies of the lowest tops. DFT tried 2 of the lowest paths, and a lower one may exist. Moves between sites and conformers are taken to be faster than the step. One calculator jumped between all these structures, which is the likely cause of any warning on its trajectory's energy.", "known_errors": ["Against 15 barriers of small molecules on Ru, Rh, Ir and NiAl, derived from measurements (three are those of functionals that match molecular beams, one of them RPBE), the mean absolute error was 0.41 eV (46% of the mean size) in rev-vdW-DF2, 0.50 (55%) in r²SCAN+rVV10, 0.35 (39%) in optB88-vdW and 0.16 (18%) in RPBE. On average rev-vdW-DF2 put the 7 from the gas 0.56 eV (77%) too low, the 5 splittings on the surface 0.29 eV (31%) too low and the 3 recombinations 0.28 eV (22%) too high. In rev-vdW-DF2, 29 differences between them of over 0.2 eV (0.87 on average) were 58% off, and 86% had the right sign. So rev-vdW-DF2 missed our pass mark (0.2 eV and 25%, with differences under 50% off and 85% right in sign). RPBE met it. Trends between faces are barely tested. No measured case had a halogen, a precursor or a large ligand, or was on Mo or a silicide.", "A random 162 steps were searched again on PET-MAD alone, about three times as hard and from another seed. In rev-vdW-DF2 its top was over 0.1 eV lower (about 14% of a typical barrier) in 24, and that much higher in 11. Only 10 of the lower ones were converged saddles that lead to the products, and those were at most 0.5 eV lower.", "As a test of the program alone, VASP made r²SCAN+rVV10 single points on the same structures for 1099 steps of smaller fragments without spin. Its barriers differed from our DFT code's by a mean 0.004 eV (0.6% of their mean size), and by at most 0.03."], "outcome": "The top is a saddle that was converged on DFT's forces, with a negative curvature along its mode. DFT relaxations from its two sides gave the structures before and after it. Those could stop at 0.05 eV/Å, so either may be a shelf and no true minimum.", "top_above_the_reactants_eV": {"rev-vdW-DF2": 0.23, "r²SCAN+rVV10": 0.15, "optB88-vdW": 0.26, "RPBE": 0.3, "range": "0.15 eV, 64% of their mean size (0.11 eV without RPBE)"}, "reaction_energy_eV": {"rev-vdW-DF2": -0.41, "r²SCAN+rVV10": -0.62, "optB88-vdW": -0.38, "RPBE": -0.38, "range": "0.24 eV, 54% of their mean size (0.24 eV without RPBE)", "signs": "agree"}, "rates": {"about": "By transition-state theory, at kT/h over the highest in free energy of the top and the two sides, with no tunnelling, diffusion or count of equivalent paths. Where two fragments meet, a constant is per site, and is to be multiplied by both coverages. The adsorbate's atoms vibrate harmonically on a rigid slab, with imaginary modes and those under 50 cm⁻¹ raised to that, which understates the entropy of what is loosely bound.", "°C": [200, 300, 400], "forward": {"rev-vdW-DF2_zero_point_change_to_the_top_eV": -0.02, "rev-vdW-DF2_prefactor_over_the_top_at_300_°C_per_s": "2.6e+12", "log10_rate_constant_per_s": {"rev-vdW-DF2": [10.2, 10.6, 10.9], "r²SCAN+rVV10": [11.0, 11.3, 11.5], "optB88-vdW": [9.8, 10.3, 10.6], "RPBE": [9.4, 10.0, 10.4], "range": [1.6, 1.3, 1.1], "range_without_RPBE": [1.2, 1.0, 0.9]}}, "backward": {"rev-vdW-DF2_zero_point_change_to_the_top_eV": -0.02, "rev-vdW-DF2_prefactor_over_the_top_at_300_°C_per_s": "7.4e+12", "log10_rate_constant_per_s": {"rev-vdW-DF2": [6.2, 7.4, 8.3], "r²SCAN+rVV10": [4.9, 6.3, 7.3], "optB88-vdW": [6.3, 7.4, 8.3], "RPBE": [5.9, 7.1, 8.0], "range": [1.4, 1.1, 1.0], "range_without_RPBE": [1.4, 1.1, 1.0]}}}, "in_rev-vdW-DF2": {"apart": {"BCl2*": "B to 2 Cu", "BCl*": "B to 3 Cu", "Cl*": "Cl to 3 Cu"}, "along_the_path": {"before": {"eV_against_the_top_on_the_structures_mesh": -0.26, "parting_B2–Cl3_Å": 1.81, "bonded": "B to 2 Cu"}, "top": {"eV_against_the_top_on_the_structures_mesh": 0.0, "parting_B2–Cl3_Å": 2.29, "bonded": "B to 3 Cu; Cl to 2 Cu"}, "after": {"eV_against_the_top_on_the_structures_mesh": -0.64, "parting_B2–Cl3_Å": 3.99, "bonded": "B to 3 Cu; Cl to 3 Cu"}}, "at_the_top": {"bonds_to_the_slab_Å": {"B2–Cu(s)": [2.04, 2.12, 2.17], "Cl3–Cu(s)": [2.44, 2.54]}, "own_bonds_Å": {"Cl1–B2": 1.74, "B2–Cl3": 2.29}, "bader_charge_e": -0.42, "bader_charges_e": {"Cl1": -0.67, "B2": 0.72, "Cl3": -0.47}, "work_function_eV": {"clean": 5.02, "with_it": 5.04}, "d_band_centre_of_the_bonded_atoms_when_clean_eV": -2.44, "largest_move_of_a_slab_atom_Å": 0.08, "wavenumbers_cm-1": "192i 53 67 76 132 191 250 294 851", "structure_Å": "Cl1 0.00 0.00 3.11; B2 -0.49 0.60 1.54; Cl3 -1.69 2.46 2.11; Cu(s) -1.62 -0.17 0.03; Cu(s) 0.92 -0.10 0.05; Cu(s) -0.26 2.08 0.05; Cu(s) -2.93 2.09 0.05"}}, "run_times": ["a search for a fragment's poses with the learned potential PET-MAD (67 atoms): 364 s on 16 vCPUs (Intel Xeon).", "a search for a step's saddles with the learned potential PET-MAD (67 atoms): 361 s on 16 vCPUs (Intel Xeon).", "rev-vdW-DF2 search for a saddle and its ends in our DFT code, with the learned potential PET-MAD choosing the steps, 2 runs (67 atoms): 388 to 837 s each on 16 vCPUs (AMD EPYC, Intel Xeon).", "rev-vdW-DF2 relaxation of a slab in our DFT code (64 atoms): 33 s on 16 vCPUs (AMD EPYC).", "rev-vdW-DF2 single point on a slab in our DFT code, with a search for lower electronic states, 3 runs (64 to 67 atoms): 61 to 527 s each on 16 vCPUs (AMD EPYC, Intel Xeon).", "r²SCAN+rVV10 single point on a slab in our DFT code, with a search for lower electronic states, 2 runs (64 to 67 atoms): 156 to 268 s each on 16 vCPUs (AMD EPYC).", "optB88-vdW single point on a slab in our DFT code, with a search for lower electronic states, 2 runs (64 to 67 atoms): 51 to 74 s each on 16 vCPUs (AMD EPYC).", "RPBE single point on a slab in our DFT code, with a search for lower electronic states, 2 runs (64 to 67 atoms): 42 to 64 s each on 16 vCPUs (AMD EPYC, Intel Xeon).", "searches for saddles and their ends with a learned potential, and not DFT (67 atoms): 14 s on one shared H100.", "rev-vdW-DF2 force constants of an adsorbate by finite differences in our DFT code (67 atoms): 209 s on 16 vCPUs (AMD EPYC)."]}